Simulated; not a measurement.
{"formula": "Ba4PdAu", "space_group": "P4/mmm", "property": "Bader charges", "method": {"name": "r²SCAN, with Bader's analysis of the density", "program": "our DFT code", "known_error": "In our tests on over 100 crystals, our DFT code's and VASP's mean charges of an element differed by 0.01 e in the median, and by about 0.3 e at most, in perchlorates, where our DFT code's match a calculation with all the electrons."}, "notes": ["A Bader charge is not an oxidation state: in a salt it's usually smaller, and in an alloy it also counts how the atoms share the space.", "Our own script averages the atoms' charges, and gives any maximum of the density on a bond between two like atoms of a non-metal or metalloid to those atoms.", "Electrons between the atoms, as in an electride, count as an atom's unless the density has a maximum there.", "The values leave out spin–orbit coupling."], "caution": "The crystal's structure or ground state is in some doubt; see the notes after the results.", "structure": {"cell": {"a": 5.549, "c": 7.833}, "sites": [["Ba", "4i", 0, 0.5, 0.2454], ["Pd", "1a", 0, 0, 0], ["Au", "1d", 0.5, 0.5, 0.5]], "relaxed_in": "r²SCAN", "starting_structure": "a calculated one from the Alexandria database"}, "values": {"mean_charges_e": {"Ba": 0.98, "Pd": -1.94, "Au": -1.97}, "mean_basin_volumes_Å3": {"Ba": 35.4, "Pd": 47.8, "Au": 51.8}}, "ground_state": {"method": "r²SCAN", "program": "our DFT code", "energy_above_hull_meV_per_atom": 31, "magnetic_order": "none"}, "notes_on_the_results": {"notes": ["The remaining notes are on the crystal's structure and ground state.", "Another structure of this formula, one from Alexandria in space group C2/c, lies 7 meV per atom below the crystal."]}, "run_times": {"this_property": ["Our DFT code, r²SCAN single point with Bader charges (6 atoms, 392 k-points): 43 s on 4 vCPUs (Intel Xeon)."]}}